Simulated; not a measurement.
{"formula": "Zn2V3O8", "space_group": "R-3m", "property": "Bader charges", "method": {"name": "r²SCAN+U (U = 1 eV on V), with Bader's analysis of the density", "program": "our DFT code", "known_error": "In our tests on over 100 crystals, our DFT code's and VASP's mean charges of an element differed by 0.01 e in the median, and by about 0.3 e at most, in perchlorates, where our DFT code's match a calculation with all the electrons."}, "notes": ["Sites are numbered by element in the order of the structure's list, and are given only where an element's atoms differ by 0.05 e or more.", "A Bader charge is not an oxidation state: in a salt it's usually smaller, and in an alloy it also counts how the atoms share the space.", "Our own script averages the atoms' charges, and gives any maximum of the density on a bond between two like atoms of a non-metal or metalloid to those atoms.", "The remaining notes are on the crystal's structure and ground state.", "r²SCAN+U can choose the wrong magnetic order, or give one to a crystal that really has none.", "A U can give moments to a compound with one d electron that really has none, as it does the metal SrVO₃, and VO₂, whose ions really pair."], "caution": "The crystal's structure or ground state is in some doubt; see the notes after the results.", "structure": {"cell": {"a": 5.85, "c": 14.28}, "sites": [["Zn", "6c", 0, 0, 0.3809], ["V", "9d", 0.5, 0, 0.5], ["O", "6c", 0, 0, 0.2434], ["O", "18h", 0.1561, 0.8439, 0.0989]], "relaxed_in": "r²SCAN+U (U = 1 eV on V)", "starting_structure": "a calculated one from the Alexandria database"}, "values": {"mean_charges_e": {"Zn": 1.37, "V": 2.21, "O": -1.17}, "charges_of_unlike_sites_e": {"O1": -1.23, "O2": -1.15}, "mean_basin_volumes_Å3": {"Zn": 10.5, "V": 6.9, "O": 12.4}}, "ground_state": {"method": "r²SCAN+U", "program": "our DFT code", "energy_above_hull_meV_per_atom": 68, "magnetic_order": "antiferromagnetic"}, "notes_on_the_results": {"notes": ["The remaining notes are on the crystal's structure and ground state.", "Another structure of this formula, one from the Materials Project in space group P31c, lies 40 meV per atom below the crystal."]}, "run_times": {"this_property": ["Our DFT code, r²SCAN+U single point with Bader charges (26 atoms, 200 k-points, spin-polarised): 33 s on 16 vCPUs (AMD EPYC)."]}}